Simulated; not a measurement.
{"formula": "LiPuCo2P2", "space_group": "P-3m1", "property": "magnetic ground state among collinear orders", "method": {"name": "r²SCAN", "program": "dft", "known_error": "On compounds of Ce, Yb and the actinides in our tests, it told rightly whether a magnet has a net moment or is an antiferromagnet in 29 of 41, and gave moments to 30 of 43 that have no magnetic order."}, "notes": ["The moments are spins alone, and a site's is that within a sphere whose radius is about 0.4 of its atom's shortest bond.", "The values with spin–orbit coupling rest on a further run, with no atom moved and the spins started along c. All the others leave it out. A small change in an actinide's spin doesn't show that the coupling matters little.", "r²SCAN puts the magnetic metals Cr, Fe and Co too low in energy beside many of their compounds, so one that has been made can seem unstable, most of all where that element is among its competing phases.", "A partly filled 5f shell has several states in r²SCAN, and a calculation can end in one that is up to 0.1 eV per atom above the lowest, with another gap and another ranking of the magnetic orders. In our tests, r²SCAN's volumes for metals with moments on plutonium ran from 6% too small to 10% too large.", "The moments on plutonium are the spins alone, without the orbital moment, which opposes the spin and is usually as large or larger. The real moments on plutonium, and their order, may be quite different, and in many such metals they vanish. With five 5f electrons plutonium's real moment is about 1 μB at most, and with six it is zero, so a larger spin here doesn't mean a larger real moment.", "DFT can miss strong correlation in the 5f bands of plutonium, so the real states at the Fermi level may be quite different.", "r²SCAN can give a metal moments that are too large, or that the real one lacks, and can choose the wrong order."], "caution": "Some of these results are doubtful; see the notes after them.", "values": {"magnetic_order": "antiferromagnetic", "kind_of_order_is_decided_in_this_method": true, "net_moment_μB_per_formula_unit": 0.0, "site_moments_μB": {"Pu": [4.65, -4.65], "Co": [0.08, -0.08]}, "with_spin_orbit": {"sizes_of_spin_moments_μB": {"Pu": 4.4}}, "without_it_on_the_same_k_points": {"sizes_of_spin_moments_μB": {"Pu": 4.65}}, "list_of_orders": [{"order": "the ground state's order (spins opposed in 2/3 of the Pu–Pu pairs at 3.81 Å and all at 6.49 Å)", "energy_meV_per_magnetic_atom": -10.0}, {"order": "spins opposed in 2/3 of the Pu–Pu pairs at 3.81 Å and none at 6.49 Å", "energy_meV_per_magnetic_atom": -3.5}, {"order": "parallel spins on Pu with Co opposed", "energy_meV_per_magnetic_atom": 0}, {"order": "spins opposed in none of the Pu–Pu pairs at 3.81 Å and all at 6.49 Å", "energy_meV_per_magnetic_atom": 11.0}]}, "structure": {"cell": {"a": 3.802, "c": 6.479}, "sites": [["Li", "1a", 0, 0, 0], ["Pu", "1b", 0, 0, 0.5], ["Co", "2d", "1/3", "2/3", 0.1292], ["P", "2d", "1/3", "2/3", 0.7857]], "relaxed_in": "r²SCAN", "starting_structure": "a calculated one from the Alexandria database"}, "ground_state": {"method": "r²SCAN", "program": "dft", "energy_above_hull_meV_per_atom": 10}, "notes_on_the_results": {"notes": ["By their coarse meshes of k-points, the list's energies can be several meV off.", "Spins are opposed in 2/3 of the Pu–Pu pairs at 3.80 Å. The spins form alternating (011) layers, 2.9 Å apart.", "This is the lowest state found from nine collinear starts. The list's distances and energies, per Pu, are from rougher runs with fewer k-points, on the structure relaxed from parallel spins. With the two compared states relaxed and with the full k-points, this state lies 11.2 meV per Pu below the state whose large Pu spins are parallel.", "In its magnetic order, a distortion strains the crystal by up to 0.5%, which is averaged out in the structure that is given."]}}